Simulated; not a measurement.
{"material": "amorphous Mo₆₀Y₂₄Ti₁₆", "nominal_atomic_percent": {"Mo": 60.0, "Ti": 16.0, "Y": 24.0}, "how_its_cells_were_made": "The learned potential PET-MAD-S 1.6 cooled 6 melts of about 100 atoms (starting temperature 1700 to 2100 K) at 13 to 16 K/ps, with its pressure corrected to DFT's, to 45% of their starting temperature, and then to 300 K in a few ps. VASP, in r²SCAN at one k-point, without spin, then relaxed each glass's atoms and volume at 0 K. So fast a quench leaves more disorder than a real glass has, and the composition may really crystallise or unmix.", "cell": "Number 3 of 6. One cell's values scatter about the glass's.", "atoms_in_the_cell": {"Mo": 60, "Ti": 16, "Y": 24}, "structure": {"method": "A learned potential's quench, relaxed in r²SCAN by VASP.", "cubic_cell_side_angstrom": 12.553, "positions_angstrom": {"Mo": [[12.02, 11.3, 9.68], [7.2, 7.84, 4.7], [10.68, 12.3, 1.04], [7.79, 8.6, 9.36], [4.43, 0.7, 9.4], [2.96, 0.9, 11.54], [6.45, 12.36, 2.09], [7.47, 2.77, 11.49], [12.04, 8.63, 8.09], [0.37, 2.77, 5.79], [2.23, 6.63, 9.11], [4.53, 5.74, 4.62], [1.18, 0.63, 9.77], [5.81, 8.54, 11.27], [8.85, 9.73, 4.32], [6.8, 9.55, 6.98], [4.07, 6.03, 11.08], [2.89, 10.34, 12.48], [8.86, 0.56, 3.02], [2.44, 8.64, 7.73], [9.31, 3.26, 3.19], [1.82, 1.76, 4.06], [8.3, 11.91, 5.78], [5.0, 7.75, 3.05], [4.14, 10.48, 7.47], [5.95, 6.78, 0.63], [0.88, 10.62, 7.71], [4.68, 4.99, 8.87], [3.15, 3.52, 12.48], [0.05, 0.01, 5.14], [10.81, 9.43, 2.08], [10.63, 10.24, 12.26], [7.88, 0.4, 0.24], [5.07, 11.56, 11.75], [4.17, 3.31, 2.8], [2.36, 1.43, 1.53], [8.47, 1.08, 7.67], [3.01, 9.12, 2.58], [10.69, 11.6, 3.76], [11.82, 3.93, 3.93], [3.58, 5.56, 1.85], [4.35, 0.94, 3.52], [5.72, 4.3, 0.5], [4.77, 8.36, 5.97], [9.66, 2.3, 0.74], [10.13, 3.91, 11.37], [3.36, 5.98, 6.94], [4.89, 3.1, 10.65], [10.15, 9.45, 9.84], [11.24, 4.3, 1.3], [6.83, 0.56, 10.11], [3.87, 11.78, 1.76], [7.77, 8.04, 2.25], [8.15, 8.27, 12.17], [1.35, 3.73, 1.94], [8.23, 11.12, 8.54], [7.08, 2.54, 1.91], [8.51, 10.44, 1.81], [8.79, 3.11, 9.28], [3.58, 8.93, 10.36]], "Ti": [[11.79, 1.63, 2.68], [5.15, 1.55, 0.36], [0.56, 11.72, 12.05], [5.73, 10.61, 9.43], [5.86, 12.55, 7.25], [2.58, 11.17, 9.75], [7.82, 10.71, 11.47], [5.16, 7.79, 8.65], [2.62, 7.45, 4.82], [5.73, 9.67, 1.14], [2.07, 4.55, 4.46], [6.4, 2.78, 8.44], [3.29, 7.74, 0.48], [10.32, 1.47, 5.24], [0.71, 9.09, 1.11], [8.4, 4.97, 0.77]], "Y": [[11.57, 2.34, 8.4], [0.22, 5.89, 6.59], [10.69, 6.12, 9.42], [9.6, 4.19, 6.26], [0.63, 6.56, 2.54], [9.51, 8.18, 6.84], [2.75, 10.92, 4.96], [5.92, 10.73, 4.3], [10.63, 7.08, 0.18], [6.99, 1.96, 4.99], [9.87, 0.48, 10.59], [6.77, 5.9, 6.94], [10.77, 11.5, 7.08], [4.18, 3.09, 6.13], [0.64, 8.78, 10.71], [0.05, 2.19, 12.07], [0.88, 11.59, 2.48], [2.17, 3.57, 9.21], [12.32, 9.22, 4.88], [6.82, 5.11, 3.42], [0.98, 5.55, 11.83], [7.29, 5.66, 10.39], [9.98, 6.51, 3.61], [2.35, 0.62, 7.07]]}}, "density": {"method": "The volume that VASP's r²SCAN gave after the learned potential's quench.", "known_error": "Against 31 measured amorphous metals it was 3% high on average, and its root-mean-square error in a change was 9%.", "g_per_cm3": 7.27}, "resistivity": {"method": "Calculated by the Kubo–Greenwood formula, in r²SCAN without spin, by our plane-wave PAW DFT code, at 500 eV on a shifted 3×3×3 mesh. The formula's delta function is broadened to a half-width of 0.1 eV at 1/e of its height. The conductivity is averaged over the axes. The structure is VASP's relaxed one, with no thermal motion, so the temperature enters only by the Fermi function. Spin–orbit coupling, localisation beyond the cell, and a real sample's impurities, voids and surfaces are left out.", "known_error": "It narrowly missed our bar on 93 measured amorphous metals with under 40% of Mn, Fe and Co. It was about 10% low on average, and the root-mean-square error of the logarithm was 26% (32% among films), against 53% for one constant. By a split made afterwards, the 71 that are based on transition metals give 21% against 28%, with 83% of clearly different pairs in the right order, where our bar is 85%. All ten that measure over 300 µΩ cm came out at 0.4 to 0.7 of that. Only one of the 93 held nitrogen, and none was a boride or phosphide of an early transition metal.", "cautions": ["Some of these results are doubtful; see the notes after them."], "at_300_k_microohm_cm": 152.0, "at_other_broadenings_microohm_cm": {"0.05 eV": 158.0, "0.2 eV": 145.0, "0.4 eV": 140.0}, "notes_on_the_results": {"cautions": ["In this cell, the program found no broadening at which the conductivity is level at 300 K.", "Among the checked alloys that were calculated at 100 to 200 µΩ cm, one constant did as well as this method (22%), so a small difference from another such alloy may not be real."]}}, "density_of_states": {"method": "Our sums over the same levels, in r²SCAN without spin, by our plane-wave PAW DFT code, each broadened by exp(−x²/s²) with s = 0.15 eV, and counting both spins.", "known_error": "It wasn't checked against measurements. A measured Sommerfeld coefficient is larger than the bare one, by the electrons' coupling to vibrations and spins.", "at_the_fermi_level_per_ev_and_atom": 0.95}, "run_times": ["r²SCAN ground state and Kubo–Greenwood sums in our DFT code (100 atoms): 368 s on 16 vCPUs (AMD EPYC)."]}